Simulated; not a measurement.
{"step": "SiH4* → SiH3* + H*", "face": "tetragonal WSi₂(112)", "about": "Part of a network of reactions for the thermal atomic layer deposition of WSi2 on itself. The slab was cut from the crystal at rev-vdW-DF2's lattice (a = 3.226, c = 7.858 Å), and is 8.4 Å thick, with its lowest 57% of atoms held and Si outermost. In rev-vdW-DF2 it had the lowest surface energy of 19 endings of 9 low-index faces that aren't polar, each in its smallest cell, at chemical potentials midway between those of the film's equilibria with its two neighbouring solids. In rev-vdW-DF2's tests of this slab with Cl, CO and an adatom, a finer k-mesh than the energies' moved an energy of adsorption by up to 0.005 eV (0.3%), a wider cell (where the site was the same) by 0.04 eV (2.4%), and more held layers by 0.09 eV (5.5%), where the percentages are of those energies' mean size. Its outer atoms shift off their symmetric places, in patterns that lie within 0.02 eV a cell of one another. The film is taken to be this form of the crystal, though it may grow in another, or be amorphous.", "method": "Plane-wave PAW DFT in our DFT code. rev-vdW-DF2 made the structures and vibrations, from starts that learned potentials proposed, and r²SCAN+rVV10, optB88-vdW and RPBE are single points on those structures. optB88-vdW is close kin to rev-vdW-DF2, so their agreement shows little, and RPBE has no dispersion, so it binds large fragments too weakly. A star marks what is adsorbed. Each fragment is alone in its cell on a clean face, where a film that grows is crowded and rough. Energies are electronic, with no zero-point energy unless they say so. The slab is W24Si60, with its lowest 48 atoms held, in a cell of 1.24 nm² by 25 Å, with a dipole correction. Its k-mesh is 2×2 shifted for structures and 3×3 for energies, which are extrapolated from a Gaussian smearing of 0.2 eV. Each energy had a search for lower electronic states. rev-vdW-DF2's also tested for a magnet, and the other methods have spin only where it found one. Wavenumbers are with the slab held still, so by the reduced mass the stretch of a bond to one of its atoms is too low, by up to about half where that atom is much the lighter. Reactants and products are each at their lowest found, and apart, from runs that aren't among those timed here. For a metal complex that any cycle doses, a whole silane, H2, O2, O3 and N2O, that is only among the forms in which it lands from the gas. Free molecules and solids were relaxed in rev-vdW-DF2 too, in cells and meshes of their own, and each method has one cutoff for them and the slab. Atoms count as bonded within 1.22 times the sum of their covalent radii plus 0.1 Å, and hollows of different stacking aren't told apart.", "search": "The learned potential PET-MAD began 18 scans and 40 guesses with the bonds half made, and refined the lowest, which it also tried at 24 other places. Another learned potential climbed from 32 copies of the lowest tops. DFT tried 3 of the lowest paths, and a lower one may exist. Moves between sites and conformers are taken to be faster than the step. One calculator jumped between all these structures, which is the likely cause of any warning on its trajectory's energy.", "known_errors": ["Against 15 barriers of small molecules on Ru, Rh, Ir and NiAl, derived from measurements (three are those of functionals that match molecular beams, one of them RPBE), the mean absolute error was 0.41 eV (46% of the mean size) in rev-vdW-DF2, 0.50 (55%) in r²SCAN+rVV10, 0.35 (39%) in optB88-vdW and 0.16 (18%) in RPBE. On average rev-vdW-DF2 put the 7 from the gas 0.56 eV (77%) too low, the 5 splittings on the surface 0.29 eV (31%) too low and the 3 recombinations 0.28 eV (22%) too high. In rev-vdW-DF2, 29 differences between them of over 0.2 eV (0.87 on average) were 58% off, and 86% had the right sign. So rev-vdW-DF2 missed our pass mark (0.2 eV and 25%, with differences under 50% off and 85% right in sign). RPBE met it. Trends between faces are barely tested. No measured case had a halogen, a precursor or a large ligand, or was on Mo or a silicide.", "A random 162 steps were searched again on PET-MAD alone, about three times as hard and from another seed. In rev-vdW-DF2 its top was over 0.1 eV lower (about 14% of a typical barrier) in 24, and that much higher in 11. Only 10 of the lower ones were converged saddles that lead to the products, and those were at most 0.5 eV lower.", "As a test of the program alone, VASP made r²SCAN+rVV10 single points on the same structures for 1099 steps of smaller fragments without spin. Its barriers differed from our DFT code's by a mean 0.004 eV (0.6% of their mean size), and by at most 0.03."], "outcome": "The top is a saddle that was converged on DFT's forces, with a negative curvature along its mode. DFT relaxations from its two sides gave the structures before and after it. Those could stop at 0.05 eV/Å, so either may be a shelf and no true minimum.", "top_above_the_reactants_eV": {"rev-vdW-DF2": 0.45, "r²SCAN+rVV10": 0.38, "optB88-vdW": 0.55, "RPBE": 0.59, "range": "0.21 eV, 43% of their mean size (0.17 eV without RPBE)"}, "top_above_the_free_molecule_eV": {"rev-vdW-DF2": 0.22, "r²SCAN+rVV10": 0.15, "optB88-vdW": 0.27, "RPBE": 0.7, "range": "0.55 eV, 164% of their mean size (0.12 eV without RPBE)", "signs": "agree"}, "reaction_energy_eV": {"rev-vdW-DF2": -1.17, "r²SCAN+rVV10": -1.36, "optB88-vdW": -1.15, "RPBE": -1.18, "range": "0.21 eV, 17% of their mean size (0.21 eV without RPBE)", "signs": "agree"}, "rates": {"about": "By transition-state theory, at kT/h over the highest in free energy of the top and the two sides, with no tunnelling, diffusion or count of equivalent paths. Where two fragments meet, a constant is per site, and is to be multiplied by both coverages. The adsorbate's atoms vibrate harmonically on a rigid slab, with imaginary modes and those under 50 cm⁻¹ raised to that, which understates the entropy of what is loosely bound.", "°C": [200, 300, 400], "forward": {"rev-vdW-DF2_zero_point_change_to_the_top_eV": -0.04, "rev-vdW-DF2_prefactor_over_the_top_at_300_°C_per_s": "9.2e+10", "log10_rate_constant_per_s": {"rev-vdW-DF2": [6.5, 7.3, 7.8], "r²SCAN+rVV10": [7.4, 8.0, 8.4], "optB88-vdW": [5.5, 6.4, 7.1], "RPBE": [5.0, 6.1, 6.8], "range": [2.4, 1.9, 1.6], "range_without_RPBE": [1.9, 1.6, 1.3]}}, "backward": {"rev-vdW-DF2_zero_point_change_to_the_top_eV": -0.03, "rev-vdW-DF2_prefactor_over_the_top_at_300_°C_per_s": "2.2e+12", "log10_rate_constant_per_s": {"rev-vdW-DF2": [-4.6, -1.6, 0.4], "r²SCAN+rVV10": [-5.8, -2.6, -0.4], "optB88-vdW": [-5.4, -2.3, -0.1], "RPBE": [-6.2, -2.9, -0.7], "range": [1.6, 1.3, 1.1], "range_without_RPBE": [1.2, 1.0, 0.8]}}, "from_the_gas": {"about": "Of an ideal gas that is trapped at every collision, and then either leaves or takes this step, on 15 sites a nm².", "collisions_per_site_and_s_at_10_Pa": [14000.0, 13000.0, 12000.0], "log10_chance_per_collision": {"rev-vdW-DF2": [-4.9, -4.4, -4.0], "r²SCAN+rVV10": [-4.1, -3.7, -3.4], "optB88-vdW": [-5.5, -4.9, -4.4], "RPBE": [-10.0, -8.6, -7.6], "range": [5.9, 4.9, 4.2], "range_without_RPBE": [1.4, 1.2, 1.0]}}}, "in_rev-vdW-DF2": {"apart": {"SiH4*": "no bond to the slab", "H*": "H to 1 Si", "SiH3*": "Si to 1 Si"}, "along_the_path": {"before": {"eV_against_the_top_on_the_structures_mesh": -0.49, "parting_Si1–H3_Å": 1.5, "bonded": "no bond to the slab"}, "top": {"eV_against_the_top_on_the_structures_mesh": 0.0, "parting_Si1–H3_Å": 1.8, "bonded": "Si to 1 Si; H to 1 Si"}, "after": {"eV_against_the_top_on_the_structures_mesh": -0.32, "parting_Si1–H3_Å": 2.91, "bonded": "Si to 1 Si; H to 1 Si"}}, "at_the_top": {"bonds_to_the_slab_Å": {"Si1–Si(s)": [2.53], "H3–Si(s)": [1.61]}, "own_bonds_Å": {"Si1–H2": 1.49, "Si1–H3": 1.8, "Si1–H4": 1.49, "Si1–H5": 1.5}, "bader_charge_e": -0.34, "bader_charges_e": {"Si1": 2.29, "H2": -0.64, "H3": -0.72, "H4": -0.65, "H5": -0.63}, "work_function_eV": {"clean": 4.63, "with_it": 4.42}, "largest_move_of_a_slab_atom_Å": 0.42, "wavenumbers_cm-1": "157i 51 100 219 353 433 629 787 819 864 921 1565 2051 2136 2148", "structure_Å": "Si1 0.00 0.00 2.09; H2 -1.23 -0.48 2.79; H3 0.46 -1.67 1.59; H4 1.18 -0.06 3.00; H5 -0.14 1.42 1.62; Si(s) 0.60 -1.33 0.02"}}, "notes": ["SiH4* is taken as it lands from the gas, with no full bond from its Si to the slab. A form with one may be much lower, and may be the one in which it lands on another face.", "In RPBE the reactant lies above the free molecule at this structure, so that method's rates here mean little."], "run_times": ["a search for a fragment's poses with the learned potential PET-MAD (89 atoms): 140 s on 16 vCPUs (AMD EPYC).", "a search for a step's saddles with the learned potential PET-MAD (89 atoms): 1,162 s on 16 vCPUs (AMD EPYC).", "rev-vdW-DF2 search for a saddle and its ends in our DFT code, with the learned potential PET-MAD choosing the steps, 2 runs (89 atoms): 690 to 854 s each on 16 vCPUs (AMD EPYC).", "rev-vdW-DF2 relaxation of a slab in our DFT code (84 atoms): 26 s on 16 vCPUs (AMD EPYC).", "rev-vdW-DF2 single point on a slab in our DFT code, with a search for lower electronic states, 3 runs (84 to 89 atoms): 16 to 253 s each on 16 vCPUs (AMD EPYC).", "r²SCAN+rVV10 single point on a slab in our DFT code, with a search for lower electronic states, 2 runs (84 to 89 atoms): 82 to 127 s each on 16 vCPUs (AMD EPYC).", "optB88-vdW single point on a slab in our DFT code, with a search for lower electronic states, 2 runs (84 to 89 atoms): 29 to 57 s each on 16 vCPUs (AMD EPYC).", "RPBE single point on a slab in our DFT code, with a search for lower electronic states, 2 runs (84 to 89 atoms): 19 to 41 s each on 16 vCPUs (AMD EPYC).", "searches for saddles and their ends with a learned potential, and not DFT (89 atoms): 25 s on one shared H100.", "rev-vdW-DF2 force constants of an adsorbate by finite differences in our DFT code (89 atoms): 384 s on 16 vCPUs (AMD EPYC)."]}